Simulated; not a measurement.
{"formula": "Y4Co3Zn", "space_group": "Pmm2", "property": "Bader charges", "method": {"name": "r²SCAN, with Bader's analysis of the density", "program": "our DFT code", "known_error": "In our tests on over 100 crystals, our DFT code's and VASP's mean charges of an element differed by 0.01 e in the median, and by about 0.3 e at most, in perchlorates, where our DFT code's match a calculation with all the electrons."}, "notes": ["Sites are numbered by element in the order of the structure's list, and are given only where an element's atoms differ by 0.05 e or more.", "A Bader charge is not an oxidation state: in a salt it's usually smaller, and in an alloy it also counts how the atoms share the space.", "Our own script averages the atoms' charges, and gives any maximum of the density on a bond between two like atoms of a non-metal or metalloid to those atoms.", "Electrons between the atoms, as in an electride, count as an atom's unless the density has a maximum there.", "The remaining notes are on the crystal's structure and ground state.", "r²SCAN puts the magnetic metals Cr, Fe and Co too low in energy beside many of their compounds, so one that has been made can seem unstable, most of all where that element is among its competing phases.", "r²SCAN can give a metal moments that are too large, or that the real one lacks, and can choose the wrong order."], "values": {"mean_charges_e": {"Y": 1.46, "Co": -1.49, "Zn": -1.38}, "charges_of_unlike_sites_e": {"Y1": 1.44, "Y2": 1.49, "Y3": 1.45, "Y4": 1.47, "Co1": -1.48, "Co2": -1.53, "Co3": -1.46}, "mean_basin_volumes_Å3": {"Y": 18.1, "Co": 25.0, "Zn": 25.7}}, "structure": {"cell": {"a": 3.958, "b": 3.994, "c": 10.954}, "sites": [["Y", "1a", 0, 0, 0], ["Y", "1b", 0, 0.5, 0.5108], ["Y", "1c", 0.5, 0, 0.2975], ["Y", "1d", 0.5, 0.5, 0.7836], ["Co", "1a", 0, 0, 0.6981], ["Co", "1b", 0, 0.5, 0.2173], ["Co", "1c", 0.5, 0, 0.5977], ["Zn", "1d", 0.5, 0.5, 0.0807]], "relaxed_in": "r²SCAN", "starting_structure": "a calculated one from the Alexandria database"}, "ground_state": {"method": "r²SCAN", "program": "our DFT code", "energy_above_hull_meV_per_atom": 66, "magnetic_order": "antiferromagnetic"}, "run_times": {"this_property": ["Our DFT code, r²SCAN single point with Bader charges (16 atoms, 280 k-points, spin-polarised): 2.1 min on 16 vCPUs (AMD EPYC)."]}}